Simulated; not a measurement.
{"series": "Loss of X from NiX2 as a radical, in the gas", "what_changes": "the ligand X", "about": "These values are gathered from the members' own records, and the series may have further members that aren't given here. A pair of members is compared in the methods that have both. The methods disagree on it if two put it in opposite orders, each by more than any stated margin, and it's otherwise too close to tell if one is within that margin. Signs are counted likewise. A percentage is null where the mean size is within the margin. Agreement between methods doesn't show that they're right.", "quantities": [{"quantity": "the reaction's enthalpy at 298 K, in kJ/mol", "methods_and_checks": ["Single points, in Gaussian bases, on PBE0-D3(BJ) structures, with shared vibrational and spin–orbit terms. CCSD(T) is in a triple-zeta basis, with MP2's correction to quadruple zeta. A member may never have been made. The check that follows covers only the members that are marked as within it. On 30 measured transition metals' bond enthalpies (nearly all to F, Cl or methyl, and none of them to Zr or Hf), ωB97M-V is off by a mean of 18 kJ/mol (4.8%), and passes the marks that were set beforehand."], "members": [{"member": "NiCp2 (X = Cp)", "note": "ωB97M-V's reaction energy is 38 kJ/mol below CCSD(T)'s 390 (both electronic), so the main value is unsure. ", "ωB97M-V": 333.9, "PBE0-D3(BJ)": 342.6, "r²SCAN-D4": 372.4, "ωB97M(2)": 365.4, "CCSD(T)": 372.3}, {"member": "Ni(MeCp)2 (X = MeCp, methylcyclopentadienyl)", "note": "ωB97M-V's reaction energy is 41 kJ/mol below CCSD(T)'s 387 (both electronic), so the main value is unsure. ", "ωB97M-V": 333.0, "PBE0-D3(BJ)": 340.4, "r²SCAN-D4": 368.6, "ωB97M(2)": 366.2, "CCSD(T)": 374.5}, {"member": "Ni(EtCp)2 (X = EtCp, ethylcyclopentadienyl)", "ωB97M-V": 336.5, "PBE0-D3(BJ)": 342.6, "r²SCAN-D4": 370.1, "ωB97M(2)": 369.3}, {"member": "Ni(iPrCp)2 (X = iPrCp, isopropylcyclopentadienyl)", "ωB97M-V": 340.6, "PBE0-D3(BJ)": 346.1, "r²SCAN-D4": 374.1, "ωB97M(2)": 373.7}, {"member": "Ni(C5Me5)2 (X = C5Me5, pentamethylcyclopentadienyl)", "note": "The methods disagree on the spin of Ni(C5Me5): the quartet is lower in r²SCAN-D4. Every value is for the doublet.", "ωB97M-V": 350.1, "PBE0-D3(BJ)": 352.0, "r²SCAN-D4": 369.5, "ωB97M(2)": 383.9}, {"member": "Ni(allyl)2 (X = allyl, allyl)", "note": "ωB97M-V's reaction energy is 55 kJ/mol below CCSD(T)'s 390 (both electronic), so the main value is unsure. CCSD(T) is unsure for Ni(allyl)2, whose T1 diagnostic is 0.046. CCSD(T) is unsure for Ni(allyl), whose T1 diagnostic is 0.048. The DFT code warned of allyl in CCSD(T) (reference not lowest), so that method's value is less sure. Its own record has more doubts.", "ωB97M-V": 320.9, "PBE0-D3(BJ)": 320.0, "r²SCAN-D4": 353.6, "ωB97M(2)": 418.1, "CCSD(T)": 376.4}, {"member": "NiF2 (X = F)", "note": "It's within the check. The DFT code warned of NiF2 in CCSD(T) (reference not lowest), so that method's value is less sure. CCSD(T) is unsure for NiF, whose T1 diagnostic is 0.068. The DFT code warned of NiF in CCSD(T) (reference not lowest), so that method's value is less sure. Its own record has more doubts.", "ωB97M-V": 484.5, "PBE0-D3(BJ)": 485.4, "r²SCAN-D4": 515.5, "ωB97M(2)": 470.3, "CCSD(T)": 508.6}, {"member": "NiCl2 (X = Cl)", "note": "It's within the check. ωB97M-V's reaction energy is 26 kJ/mol below CCSD(T)'s 399 (both electronic), so the main value is unsure. The DFT code warned of NiCl2 in CCSD(T) (reference not lowest), so that method's value is less sure. CCSD(T) is unsure for NiCl, whose T1 diagnostic is 0.046.", "ωB97M-V": 360.4, "PBE0-D3(BJ)": 375.1, "r²SCAN-D4": 411.4, "ωB97M(2)": 349.2, "CCSD(T)": 385.9}, {"member": "NiBr2 (X = Br)", "note": "It's within the check. ωB97M-V's reaction energy is 26 kJ/mol below CCSD(T)'s 338 (both electronic), so the main value is unsure. The DFT code warned of NiBr2 in CCSD(T) (reference not lowest), so that method's value is less sure.", "ωB97M-V": 286.6, "PBE0-D3(BJ)": 311.7, "r²SCAN-D4": 353.0, "ωB97M(2)": 289.6, "CCSD(T)": 313.0}, {"member": "NiI2 (X = I)", "note": "It's within the check. ωB97M-V's reaction energy is 29 kJ/mol below CCSD(T)'s 275 (both electronic), so the main value is unsure. NiI has a degenerate ground state, whose spin–orbit lowering (about 7 kJ/mol to first order) is treated only roughly, and may be missed in part or wholly. Every method shares that error. The DFT code warned of NiI2 in CCSD(T) (reference not lowest), so that method's value is less sure.", "ωB97M-V": 210.0, "PBE0-D3(BJ)": 240.3, "r²SCAN-D4": 284.7, "ωB97M(2)": 221.6, "CCSD(T)": 239.3}, {"member": "Ni(OAc)2 (X = OAc, acetato)", "note": "The methods disagree on the spin of Ni(OAc)2: the broken-symmetry singlet (a mixture of spins, with ⟨S²⟩ = 0.38 in ωB97M-V) is lower in r²SCAN-D4 and ωB97M(2). Every value is for the triplet. CCSD(T) is unsure for Ni(OAc), whose T1 diagnostic is 0.041. The DFT code warned of OAc in CCSD(T) (other roots, reference not lowest), so that method's value is less sure.", "ωB97M-V": 412.4, "PBE0-D3(BJ)": 398.4, "r²SCAN-D4": 405.8, "ωB97M(2)": 388.1, "CCSD(T)": 425.6}, {"member": "Ni(acac)2 (X = acac, acetylacetonato)", "note": "In ωB97M-V, Ni(acac)2 is a mixture of spins (⟨S²⟩ is 0.19, against 0.00 for a pure singlet), and its energy isn't corrected for that. In ωB97M-V the triplet of Ni(acac)2 is only 4 kJ/mol higher, which is too little to be sure of its spin. Its own record has more doubts. ", "ωB97M-V": 362.6, "PBE0-D3(BJ)": 360.3, "r²SCAN-D4": 395.8, "ωB97M(2)": 373.9, "CCSD(T)": 380.6}, {"member": "Ni(tfac)2 (X = tfac, trifluoroacetylacetonato)", "note": "In ωB97M-V, Ni(tfac)2 is a mixture of spins (⟨S²⟩ is 0.24, against 0.00 for a pure singlet), and its energy isn't corrected for that. In ωB97M-V the triplet of Ni(tfac)2 is only 2 kJ/mol higher, which is too little to be sure of its spin. ", "ωB97M-V": 365.6, "PBE0-D3(BJ)": 363.8, "r²SCAN-D4": 399.5, "ωB97M(2)": 375.1, "CCSD(T)": 383.9}, {"member": "Ni(hfac)2 (X = hfac, hexafluoroacetylacetonato)", "note": "The methods disagree on the spin of Ni(hfac)2: the broken-symmetry singlet (a mixture of spins, with ⟨S²⟩ = 0.28 in ωB97M-V) is lower in r²SCAN-D4 and ωB97M(2). Every value is for the triplet.", "ωB97M-V": 374.0, "PBE0-D3(BJ)": 375.9, "r²SCAN-D4": 391.5, "ωB97M(2)": 345.1}, {"member": "Ni(thd)2 (X = thd, 2,2,6,6-tetramethyl-3,5-heptanedionato)", "note": "In ωB97M-V, Ni(thd)2 is a mixture of spins (⟨S²⟩ is 0.17, against 0.00 for a pure singlet), and its energy isn't corrected for that. In ωB97M-V the triplet of Ni(thd)2 is only 10 kJ/mol higher, which is too little to be sure of its spin. ", "ωB97M-V": 384.6, "PBE0-D3(BJ)": 380.5, "r²SCAN-D4": 414.5, "ωB97M(2)": 396.9}, {"member": "Ni(acnac)2 (X = acnac, 4-methylamino-3-penten-2-onato)", "note": "The methods disagree on the spin of Ni(acnac)2: the singlet is lower in r²SCAN-D4 and ωB97M(2). Every value is for the triplet.", "ωB97M-V": 361.3, "PBE0-D3(BJ)": 358.7, "r²SCAN-D4": 368.0, "ωB97M(2)": 332.3}, {"member": "Ni(nacnac)2 (X = nacnac, N,N'-dimethyl-2,4-pentanediiminato)", "ωB97M-V": 358.1, "PBE0-D3(BJ)": 355.5, "r²SCAN-D4": 363.4, "ωB97M(2)": 332.8}, {"member": "Ni(Me-amd)2 (X = Me-amd, N,N'-dimethylacetamidinato)", "note": "ωB97M-V's reaction energy is 43 kJ/mol below CCSD(T)'s 402 (both electronic), so the main value is unsure. The DFT code warned of Ni(Me-amd) in CCSD(T) (large singles), so that method's value is less sure. The DFT code warned of Me-amd in CCSD(T) (reference not lowest), so that method's value is less sure.", "ωB97M-V": 346.1, "PBE0-D3(BJ)": 343.9, "r²SCAN-D4": 368.8, "ωB97M(2)": 389.4, "CCSD(T)": 389.2}, {"member": "Ni(iPr-fmd)2 (X = iPr-fmd, N,N'-diisopropylformamidinato)", "note": "In ωB97M-V the triplet of Ni(iPr-fmd)2 is only 5 kJ/mol higher, which is too little to be sure of its spin.", "ωB97M-V": 335.8, "PBE0-D3(BJ)": 328.6, "r²SCAN-D4": 354.9, "ωB97M(2)": 375.0}, {"member": "Ni(guan)2 (X = guan, N,N'-diisopropyl-2-dimethylamidoguanidinato)", "note": "In ωB97M-V the triplet of Ni(guan)2 is only 15 kJ/mol higher, which is too little to be sure of its spin.", "ωB97M-V": 360.0, "PBE0-D3(BJ)": 351.0, "r²SCAN-D4": 367.2, "ωB97M(2)": 386.6}, {"member": "Ni(triaz)2 (X = triaz, 1,3-diisopropyltriazenido)", "note": "In ωB97M-V the triplet of Ni(triaz)2 is only 15 kJ/mol higher, which is too little to be sure of its spin. Its own record has more doubts.", "ωB97M-V": 331.9, "PBE0-D3(BJ)": 313.8, "r²SCAN-D4": 338.4, "ωB97M(2)": 371.4}, {"member": "Ni(dmae)2 (X = dmae, 2-dimethylaminoethoxo)", "note": "ωB97M-V's reaction energy is 49 kJ/mol below CCSD(T)'s 499 (both electronic), so the main value is unsure. In ωB97M-V the triplet of Ni(dmae)2 is only 15 kJ/mol higher, which is too little to be sure of its spin. The DFT code warned of Ni(dmae) in CCSD(T) (large singles), so that method's value is less sure.", "ωB97M-V": 434.5, "PBE0-D3(BJ)": 408.2, "r²SCAN-D4": 428.8, "ωB97M(2)": 469.2, "CCSD(T)": 483.6}, {"member": "Ni(dmap)2 (X = dmap, 1-dimethylamino-2-propoxo)", "note": "ωB97M-V's reaction energy is 49 kJ/mol below CCSD(T)'s 503 (both electronic), so the main value is unsure. In ωB97M-V the triplet of Ni(dmap)2 is only 16 kJ/mol higher, which is too little to be sure of its spin. The DFT code warned of Ni(dmap) in CCSD(T) (large singles), so that method's value is less sure.", "ωB97M-V": 438.6, "PBE0-D3(BJ)": 412.3, "r²SCAN-D4": 432.1, "ωB97M(2)": 473.1, "CCSD(T)": 487.8}, {"member": "Ni(dmamp)2 (X = dmamp, 1-dimethylamino-2-methyl-2-propoxo)", "note": "In ωB97M-V the triplet of Ni(dmamp)2 is only 19 kJ/mol higher, which is too little to be sure of its spin. Its own record has more doubts.", "ωB97M-V": 442.2, "PBE0-D3(BJ)": 413.2, "r²SCAN-D4": 433.5, "ωB97M(2)": 476.9}, {"member": "Ni(mmp)2 (X = mmp, 1-methoxy-2-methyl-2-propoxo)", "ωB97M-V": 415.6, "PBE0-D3(BJ)": 403.8, "r²SCAN-D4": 417.2, "ωB97M(2)": 401.8}, {"member": "Ni(dmp)2 (X = dmp, 3-dimethylaminopropyl)", "note": "ωB97M-V's reaction energy is 53 kJ/mol below CCSD(T)'s 365 (both electronic), so the main value is unsure. The DFT code warned of Ni(dmp) in CCSD(T) (large singles), so that method's value is less sure. Its own record has more doubts.", "ωB97M-V": 295.6, "PBE0-D3(BJ)": 282.1, "r²SCAN-D4": 312.8, "ωB97M(2)": 371.3, "CCSD(T)": 348.6}], "agreement": {"margin": 4.0, "all methods": {"on_each_member's_sign": {"agree": 26, "disagree": 0}, "on_each_pair's_order": {"agree": 192, "disagree": 86, "too_close_to_tell": 47}}, "PBE0-D3(BJ) against ωB97M-V": {"on_each_member's_sign": {"agree": 26, "disagree": 0}, "on_each_pair's_order": {"agree": 290, "disagree": 3, "too_close_to_tell": 32}, "mean_difference": -2.66, "mean_absolute_difference_as_percent_of_the_mean_size": 2.9, "mean_absolute_difference_in_changes_between_members_as_percent_of_their_mean_size": 26.1}, "r²SCAN-D4 against ωB97M-V": {"on_each_member's_sign": {"agree": 26, "disagree": 0}, "on_each_pair's_order": {"agree": 260, "disagree": 21, "too_close_to_tell": 44}, "mean_difference": 22.7, "mean_absolute_difference_as_percent_of_the_mean_size": 6.9, "mean_absolute_difference_in_changes_between_members_as_percent_of_their_mean_size": 39.9}, "ωB97M(2) against ωB97M-V": {"on_each_member's_sign": {"agree": 26, "disagree": 0}, "on_each_pair's_order": {"agree": 214, "disagree": 67, "too_close_to_tell": 44}, "mean_difference": 18.9, "mean_absolute_difference_as_percent_of_the_mean_size": 8.4, "mean_absolute_difference_in_changes_between_members_as_percent_of_their_mean_size": 57.2}, "CCSD(T) against ωB97M-V": {"on_each_member's_sign": {"agree": 14, "disagree": 0}, "on_each_pair's_order": {"agree": 82, "disagree": 3, "too_close_to_tell": 6}, "mean_difference": 34.6, "mean_absolute_difference_as_percent_of_the_mean_size": 9.7, "mean_absolute_difference_in_changes_between_members_as_percent_of_their_mean_size": 20.7}}}, {"quantity": "the length of the bond that breaks, in Å", "methods_and_checks": ["Relaxed in PBE0-D3(BJ), in the DFT code. On 33 measured gas-phase bond lengths, PBE0-D3(BJ) is off by a mean of 0.009 Å (0.5%), and passes the marks that were set beforehand."], "members": [{"member": "NiF2 (X = F)", "PBE0-D3(BJ)": 1.698}, {"member": "NiCl2 (X = Cl)", "PBE0-D3(BJ)": 2.054}, {"member": "NiBr2 (X = Br)", "PBE0-D3(BJ)": 2.19}, {"member": "NiI2 (X = I)", "PBE0-D3(BJ)": 2.38}]}]}